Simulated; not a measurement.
{"series": "exchange with a surface group, as the face changes (reaction: SiH₄(g) + H* → SiH₃* + H₂(g); crystal: GaN; cover of the other sites: H)", "what_changes": "the face", "about": "These values are gathered from the members' own records, and the series may have further members that aren't given here. A pair of members is compared in the methods that have both. The methods disagree on it if two put it in opposite orders, each by more than any stated margin, and it's otherwise too close to tell if one is within that margin. Signs are counted likewise. A percentage is null where the mean size is within the margin. Agreement between methods doesn't show that they're right.", "quantities": [{"quantity": "the largest rise on the whole way from the reactants to the products, any desorption included, in eV", "methods_and_checks": ["Plane-wave PAW DFT on slabs in the DFT code, with no zero-point terms. A learned potential proposed the structures, r²SCAN+rVV10 converged them, and any other method is a single point on those. This sort of step hasn't been checked against measurements. Where 17 of our saddles' energies from the gas were set against experiments, mostly for small molecules on silicon and metals, r²SCAN+rVV10 was off by 0.38 eV on average (70% of their mean size), and too low in 16. On the same structures the error was 0.30 eV (55%) in rev-vdW-DF2, 0.28 eV (51%) in RPBE. RPBE has no dispersion term, so can put a state that dispersion binds, as it does a large adsorbed molecule, far too high. The methods' agreement is therefore also counted without it."], "members": [{"member": "(000-1), at a surface N atom, with one top atom in four uncovered", "r²SCAN+rVV10": 0.74, "HSE06-D3(BJ)": 0.79, "rev-vdW-DF2": 0.72, "RPBE": 1.07, "ωB97M-V": 0.96}, {"member": "(0001), at a surface Ga atom, with one top atom in four uncovered", "note": "Its own record lists a doubt. One of its bonds parts where no saddle was located, so its value may be too low.", "r²SCAN+rVV10": 1.03, "HSE06-D3(BJ)": 1.06, "rev-vdW-DF2": 1.02, "RPBE": 1.11, "ωB97M-V": 1.4}, {"member": "(0001)-2×2 with N adatoms, at a surface N adatom", "note": "No path was found."}], "agreement": {"margin": 0.03, "all methods but RPBE": {"on_each_member's_sign": {"agree": 2, "disagree": 0}, "on_each_pair's_order": {"agree": 1, "disagree": 0}}, "all methods": {"on_each_member's_sign": {"agree": 2, "disagree": 0}, "on_each_pair's_order": {"agree": 1, "disagree": 0}}, "HSE06-D3(BJ) against r²SCAN+rVV10": {"on_each_member's_sign": {"agree": 2, "disagree": 0}, "on_each_pair's_order": {"agree": 1, "disagree": 0}, "mean_difference": 0.04, "mean_absolute_difference_as_percent_of_the_mean_size": 4.5, "mean_absolute_difference_in_changes_between_members_as_percent_of_their_mean_size": 6.9}, "rev-vdW-DF2 against r²SCAN+rVV10": {"on_each_member's_sign": {"agree": 2, "disagree": 0}, "on_each_pair's_order": {"agree": 1, "disagree": 0}, "mean_difference": -0.015, "mean_absolute_difference_as_percent_of_the_mean_size": 1.7, "mean_absolute_difference_in_changes_between_members_as_percent_of_their_mean_size": 3.4}, "ωB97M-V against r²SCAN+rVV10": {"on_each_member's_sign": {"agree": 2, "disagree": 0}, "on_each_pair's_order": {"agree": 1, "disagree": 0}, "mean_difference": 0.295, "mean_absolute_difference_as_percent_of_the_mean_size": 33.3, "mean_absolute_difference_in_changes_between_members_as_percent_of_their_mean_size": 51.7}, "RPBE against r²SCAN+rVV10": {"on_each_member's_sign": {"agree": 2, "disagree": 0}, "on_each_pair's_order": {"agree": 1, "disagree": 0}, "mean_difference": 0.205, "mean_absolute_difference_as_percent_of_the_mean_size": 23.2, "mean_absolute_difference_in_changes_between_members_as_percent_of_their_mean_size": 86.2}}}, {"quantity": "the adsorption energy, in eV", "methods_and_checks": ["Plane-wave PAW DFT on slabs in the DFT code, with no zero-point terms. A learned potential proposed the structures, r²SCAN+rVV10 converged them, and any other method is a single point on those. This sort of step hasn't been checked against measurements. Where 17 of our saddles' energies from the gas were set against experiments, mostly for small molecules on silicon and metals, r²SCAN+rVV10 was off by 0.38 eV on average (70% of their mean size), and too low in 16. On the same structures the error was 0.30 eV (55%) in rev-vdW-DF2, 0.28 eV (51%) in RPBE. RPBE has no dispersion term, so can put a state that dispersion binds, as it does a large adsorbed molecule, far too high. The methods' agreement is therefore also counted without it."], "members": [{"member": "(000-1), at a surface N atom, with one top atom in four uncovered", "r²SCAN+rVV10": -0.43, "HSE06-D3(BJ)": -0.61, "rev-vdW-DF2": -0.33, "RPBE": 0.23, "ωB97M-V": -0.47}, {"member": "(0001), at a surface Ga atom, with one top atom in four uncovered", "note": "Its own record lists a doubt.", "r²SCAN+rVV10": -0.62, "HSE06-D3(BJ)": -0.7, "rev-vdW-DF2": -0.54, "RPBE": -0.03, "ωB97M-V": -0.63}, {"member": "(0001)-2×2 with N adatoms, at a surface N adatom", "r²SCAN+rVV10": -0.25, "HSE06-D3(BJ)": -0.34, "rev-vdW-DF2": -0.21, "RPBE": 0.17, "ωB97M-V": -0.29}], "agreement": {"margin": 0.03, "all methods but RPBE": {"on_each_member's_sign": {"agree": 3, "disagree": 0}, "on_each_pair's_order": {"agree": 3, "disagree": 0}}, "all methods": {"on_each_member's_sign": {"agree": 0, "disagree": 2, "too_close_to_tell": 1}, "on_each_pair's_order": {"agree": 2, "disagree": 1}}, "HSE06-D3(BJ) against r²SCAN+rVV10": {"on_each_member's_sign": {"agree": 3, "disagree": 0}, "on_each_pair's_order": {"agree": 3, "disagree": 0}, "mean_difference": -0.117, "mean_absolute_difference_as_percent_of_the_mean_size": 26.9, "mean_absolute_difference_in_changes_between_members_as_percent_of_their_mean_size": 27.0}, "rev-vdW-DF2 against r²SCAN+rVV10": {"on_each_member's_sign": {"agree": 3, "disagree": 0}, "on_each_pair's_order": {"agree": 3, "disagree": 0}, "mean_difference": 0.0733, "mean_absolute_difference_as_percent_of_the_mean_size": 16.9, "mean_absolute_difference_in_changes_between_members_as_percent_of_their_mean_size": 16.2}, "ωB97M-V against r²SCAN+rVV10": {"on_each_member's_sign": {"agree": 3, "disagree": 0}, "on_each_pair's_order": {"agree": 3, "disagree": 0}, "mean_difference": -0.03, "mean_absolute_difference_as_percent_of_the_mean_size": 6.9, "mean_absolute_difference_in_changes_between_members_as_percent_of_their_mean_size": 8.1}, "RPBE against r²SCAN+rVV10": {"on_each_member's_sign": {"agree": 0, "disagree": 2, "too_close_to_tell": 1}, "on_each_pair's_order": {"agree": 2, "disagree": 1}, "mean_difference": 0.557, "mean_absolute_difference_as_percent_of_the_mean_size": 128.5, "mean_absolute_difference_in_changes_between_members_as_percent_of_their_mean_size": 64.9}}}, {"quantity": "the reaction energy, in eV", "methods_and_checks": ["Plane-wave PAW DFT on slabs in the DFT code, with no zero-point terms. A learned potential proposed the structures, r²SCAN+rVV10 converged them, and any other method is a single point on those. This sort of step hasn't been checked against measurements. Where 17 of our saddles' energies from the gas were set against experiments, mostly for small molecules on silicon and metals, r²SCAN+rVV10 was off by 0.38 eV on average (70% of their mean size), and too low in 16. On the same structures the error was 0.30 eV (55%) in rev-vdW-DF2, 0.28 eV (51%) in RPBE. RPBE has no dispersion term, so can put a state that dispersion binds, as it does a large adsorbed molecule, far too high. The methods' agreement is therefore also counted without it."], "members": [{"member": "(000-1), at a surface N atom, with one top atom in four uncovered", "r²SCAN+rVV10": -0.44, "HSE06-D3(BJ)": -0.5, "rev-vdW-DF2": -0.4, "RPBE": 0.07, "ωB97M-V": -0.46}, {"member": "(0001), at a surface Ga atom, with one top atom in four uncovered", "note": "Its own record lists a doubt.", "r²SCAN+rVV10": -0.16, "HSE06-D3(BJ)": -0.28, "rev-vdW-DF2": -0.18, "RPBE": 0.15, "ωB97M-V": -0.15}, {"member": "(0001)-2×2 with N adatoms, at a surface N adatom", "r²SCAN+rVV10": -0.5, "HSE06-D3(BJ)": -0.56, "rev-vdW-DF2": -0.49, "RPBE": -0.2, "ωB97M-V": -0.51}], "agreement": {"margin": 0.03, "all methods but RPBE": {"on_each_member's_sign": {"agree": 3, "disagree": 0}, "on_each_pair's_order": {"agree": 3, "disagree": 0}}, "all methods": {"on_each_member's_sign": {"agree": 1, "disagree": 2}, "on_each_pair's_order": {"agree": 3, "disagree": 0}}, "HSE06-D3(BJ) against r²SCAN+rVV10": {"on_each_member's_sign": {"agree": 3, "disagree": 0}, "on_each_pair's_order": {"agree": 3, "disagree": 0}, "mean_difference": -0.08, "mean_absolute_difference_as_percent_of_the_mean_size": 21.8, "mean_absolute_difference_in_changes_between_members_as_percent_of_their_mean_size": 17.6}, "rev-vdW-DF2 against r²SCAN+rVV10": {"on_each_member's_sign": {"agree": 3, "disagree": 0}, "on_each_pair's_order": {"agree": 3, "disagree": 0}, "mean_difference": 0.01, "mean_absolute_difference_as_percent_of_the_mean_size": 6.4, "mean_absolute_difference_in_changes_between_members_as_percent_of_their_mean_size": 17.6}, "ωB97M-V against r²SCAN+rVV10": {"on_each_member's_sign": {"agree": 3, "disagree": 0}, "on_each_pair's_order": {"agree": 3, "disagree": 0}, "mean_difference": -0.00667, "mean_absolute_difference_as_percent_of_the_mean_size": 3.6, "mean_absolute_difference_in_changes_between_members_as_percent_of_their_mean_size": 8.8}, "RPBE against r²SCAN+rVV10": {"on_each_member's_sign": {"agree": 1, "disagree": 2}, "on_each_pair's_order": {"agree": 3, "disagree": 0}, "mean_difference": 0.373, "mean_absolute_difference_as_percent_of_the_mean_size": 101.8, "mean_absolute_difference_in_changes_between_members_as_percent_of_their_mean_size": 61.8}}}]}